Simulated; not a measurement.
{"formula": "YRhGa", "space_group": "Pnma", "property": "orbital make-up of the electronic states", "method": {"name": "r²SCAN, with Löwdin's projections of the states", "program": "our DFT code", "known_error": "In our tests on 61 crystals, our DFT code and VASP agreed within 0.05 eV on a centre and 1 point on a share nine times in ten, but another choice of orbitals often changes a share by 10 to 60% of itself, and typically moves a centre by 0.1 eV, or by 0.3 for an early metal's d and 0.7 for a metal's p."}, "notes": ["Our DFT code projects the states on free atoms' orbitals, made orthogonal by Löwdin's method, and our own script averages over energy, so counts and shares are approximate.", "A shell's centre is the mean energy of the middle 80% of its filled states, over all its element's atoms, and its marks are the means around their 10% and 90% points. Its count includes its share of the bonds, so a formally empty shell has one too.", "Energies are from the Fermi level, and states are counted down to −12 eV, or −17 for Y 4d, Ga 4s and Ga 4p. A shell may have gaps between its marks, so its centre is a mean and needn't be a level. Weight in a distant band can pull a mark far out, and the centre too.", "Densities of states are of both spins, and are converged to about 5%, except beside narrow peaks and in dips. Those at the Fermi level are averaged over about 0.1 eV, so beside a steep edge they take in its tail.", "The rest of the states lies in shells that aren't named, such as most elements' outer s, or in no orbital, as between the atoms. Most metals' empty p shells aren't projected on, so their neighbours' counts and shares take in part of that weight.", "The d shell of Y is wide enough to take in part of the neighbours' states, so its weight in the filled states and at the Fermi level can be too high."], "caution": "The crystal's structure or ground state is in some doubt; see the notes after the results.", "structure": {"cell": {"a": 6.801, "b": 4.309, "c": 7.709}, "sites": [["Y", "4c", 0.0264, 0.25, 0.1886], ["Rh", "4c", 0.2721, 0.25, 0.8902], ["Ga", "4c", 0.1553, 0.25, 0.5689]], "relaxed_in": "r²SCAN", "starting_structure": "a calculated one from the Materials Project"}, "values": {"filled_shells": {"Y 4d": {"electrons_per_atom": 2.0, "centre_eV": -2.43, "lower_mark_eV": -5.9, "upper_mark_eV": -0.3}, "Rh 4d": {"electrons_per_atom": 8.4, "centre_eV": -2.44, "lower_mark_eV": -3.7, "upper_mark_eV": -1.3}, "Ga 4s": {"electrons_per_atom": 1.1, "centre_eV": -6.77, "lower_mark_eV": -8.2, "upper_mark_eV": -2.8}, "Ga 4p": {"electrons_per_atom": 2.2, "centre_eV": -2.72, "lower_mark_eV": -5.0, "upper_mark_eV": -0.3}}, "states_at_the_fermi_level_per_eV_per_atom": 0.57, "mean_states_per_eV_per_atom_in_ranges_from_the_fermi_level": {"−1.5 to 0 eV": 0.55, "−0.3 to 0 eV": 0.66, "0 to 0.3 eV": 0.49, "0 to 1.5 eV": 0.53}, "shares_at_the_fermi_level_percent": {"Y 4d": 36, "Ga 4p": 31, "Rh 4d": 24, "Ga 4s": 2, "the rest": 7}, "states_at_the_fermi_level_per_eV_per_atom_of_its_element": {"Y 4d": 0.6, "Rh 4d": 0.41, "Ga 4s": 0.036, "Ga 4p": 0.53}}, "ground_state": {"method": "r²SCAN", "program": "our DFT code", "energy_above_hull_meV_per_atom": 0, "magnetic_order": "none"}, "notes_on_the_results": {"notes": ["Within 1.5 eV of the Fermi level the density of states, per eV and atom and averaged over about 0.1 eV, is highest (0.83) at −1.45 eV. Within 1.5 eV of the Fermi level it is lowest (0.35) at −0.85 eV.", "The remaining notes are on the crystal's structure and ground state.", "Learned potentials relaxed some other structures of this formula and put them higher, and DFT didn't calculate them, so one may still be lower."]}, "run_times": {"this_property": ["Our DFT code, r²SCAN single point with density of states (12 atoms, 200 k-points, 1,350-point k-mesh for the density of states): 19 s on 16 vCPUs (AMD EPYC)."]}}